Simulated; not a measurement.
{"formula": "Zr2RhAl", "space_group": "Amm2", "property": "Bader charges", "method": {"name": "r²SCAN, with Bader's analysis of the density", "program": "our DFT code", "known_error": "In our tests on over 100 crystals, our DFT code's and VASP's mean charges of an element differed by 0.01 e in the median, and by about 0.3 e at most, in perchlorates, where our DFT code's match a calculation with all the electrons."}, "notes": ["Sites are numbered by element in the order of the structure's list, and are given only where an element's atoms differ by 0.05 e or more.", "A Bader charge is not an oxidation state: in a salt it's usually smaller, and in an alloy it also counts how the atoms share the space.", "Our own script averages the atoms' charges, and gives any maximum of the density on a bond between two like atoms of a non-metal or metalloid to those atoms.", "Electrons between the atoms, as in an electride, count as an atom's unless the density has a maximum there."], "structure": {"cell": {"a": 4.231, "b": 3.427, "c": 10.459}, "sites": [["Zr", "2a", 0, 0, 0], ["Zr", "2b", 0.5, 0, 0.2983], ["Rh", "2a", 0, 0, 0.7357], ["Al", "2b", 0.5, 0, 0.5776]], "relaxed_in": "r²SCAN", "starting_structure": "a calculated one from the Alexandria database"}, "values": {"mean_charges_e": {"Zr": 1.32, "Rh": -2.15, "Al": -0.5}, "charges_of_unlike_sites_e": {"Zr1": 1.23, "Zr2": 1.42}, "mean_basin_volumes_Å3": {"Zr": 15.9, "Rh": 25.5, "Al": 18.5}}, "ground_state": {"method": "r²SCAN", "program": "our DFT code", "energy_above_hull_meV_per_atom": 94, "magnetic_order": "none"}, "run_times": {"this_property": ["Our DFT code, r²SCAN single point with Bader charges (4 atoms, 3,000 k-points): 39 s on 4 vCPUs (Intel Xeon)."]}}